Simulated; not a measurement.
{"formula": "NaAg5F8", "space_group": "C2", "property": "refractive index and optical absorption", "method": {"name": "r²SCAN by independent particles, moved to HSE06's gap, without excitons, local fields, phonons or spin–orbit coupling", "program": "dft", "known_error": "We have no test on magnets, and in our tests on 54 other crystals with direct gaps over 1.2 eV, it missed the refractive index measured below the gap by 3% on average."}, "notes": ["The onsets share the error of HSE06's gap. We have no test on such magnets, and in our tests on 44 magnetic insulators of 3d metals HSE06 missed the measured gap by 0.7 eV on average.", "Coordinates of k are in the reciprocal axes of the conventional cell.", "The remaining notes are on the crystal's structure and ground state.", "r²SCAN can choose the wrong magnetic order, or give one to a crystal that really has none."], "caution": "Some of these results are doubtful; see the notes after them.", "values": {"refractive_index_at_long_wavelengths": 2.33, "electronic_permittivity": 5.53, "refractive_index_at_589_nm": 2.24, "refractive_index_at_589_nm_by_polarisation": {"at 3° from c": 3.07, "nearly perpendicular to the bc plane": 0.88, "along b": 2.78}, "birefringence_at_long_wavelengths": 0.79, "birefringence_at_589_nm": 2.182, "abbe_number": null, "onset_of_direct_absorption_at_1_per_μm_eV": 1.69, "onset_above_band_gap_eV": 0.11, "onset_of_direct_absorption_at_10_per_μm_eV": 1.71, "direct_absorption_at_589_nm_per_μm": 43, "efficiency_of_an_ideal_solar_cell_0.5_μm_thick_by_direct_absorption_percent": 26.8}, "structure": {"cell": {"a": 9.962, "b": 6.89, "c": 6.957, "beta": 129.02}, "sites": [["Na", "2a", 0, 0, 0], ["Ag", "2b", 0, 0.1627, 0.5], ["Ag", "4c", 0.1368, 0.5803, 0.8944], ["Ag", "4c", 0.241, 0.8415, 0.5693], ["F", "4c", 0.0655, 0.2744, 0.8646], ["F", "4c", 0.0822, 0.8821, 0.7763], ["F", "4c", 0.1624, 0.6443, 0.219], ["F", "4c", 0.1987, 0.5282, 0.6561]], "relaxed_in": "r²SCAN", "starting_structure": "a calculated one from the Alexandria database"}, "ground_state": {"method": "r²SCAN", "program": "dft", "energy_above_hull_meV_per_atom": 12, "magnetic_order": "antiferromagnetic", "kind_of_order_is_decided_in_this_method": false}, "notes_on_the_results": {"notes": ["Every transition is moved up by 1.07 eV, which makes the least direct gap 1.69 eV, as in HSE06. The band gap in HSE06 is 1.58 eV, and without phonons nothing is absorbed between the two.", "The transition across r²SCAN's least direct gap, at a point near k = (0.34, 0.09, 0.09), is weak: its Kane energy 2|p|²/m is 0.02 eV, as a mean over polarisations. No transition at that point up to 3.0 eV higher has a mean Kane energy of 1 eV. But absorption is strong just above that gap, so the transition across the least direct gap doesn't describe the edge.", "Up to 9 eV, the mean ε₂, smoothed by 0.1 eV, has peaks of 13 at 2.0 eV and 1.5 at 5.5 eV.", "Light of 589 nm lies above the direct gap, so the index there is the real part of a complex one, which we haven't tested and which can change fast with the wavelength. The mean index doesn't rise from 656 nm to 486, where it is 3.65 and 1.03, so it has no Abbe number.", "The mean indices, the absorption, its onsets and the efficiency are from n and k averaged over the three principal polarisations, whose permittivities are the eigenvalues of the complex tensor. The electronic permittivity is the mean of those eigenvalues in the static limit, and so needn't be the mean index squared. At 589 nm the three polarisations have indices of 0.87, 2.78 and 3.07, and coefficients 4πk/λ of 18, 37 and 75 per μm. The principal polarisations aren't all linear here, so their indices differ from those of linear ones, which give the birefringence. Where the polarisations differ much, a real film or powder can be far from their mean, depending on its grains' size and orientation. Strong transitions at lower photon energies push at least one polarisation's ε₁ near or below zero there. Local fields and those transitions' lifetimes would move and weaken that resonance, so the values at this wavelength are only rough.", "Sunlight (AM1.5G) offers 26.2 mA/cm² above the band gap of 1.58 eV, of which a film 500 nm thick on a mirror, with no reflection at its front, absorbs 22.7 by direct transitions. With only the radiative loss of a perfect absorber with that gap, a film's efficiency would be 26.8%. That is as uncertain as the absorption near the edge.", "The shift exceeds the gap that it corrects, so the strength of the absorption near the edge is uncertain. Where that absorption is strong, the index is uncertain too, even at long wavelengths. In a magnet one shift for all transitions is crude, and those within an ion's own shell, which colour many such crystals, are missing.", "The remaining notes are on the crystal's structure and ground state.", "The crystal's relaxation began in space group I-4 with 14 atoms in the primitive cell, and didn't keep that symmetry.", "The magnetic order is undecided, since a start with parallel spins from this structure ends lower.", "Against the structure on which the magnetic orders were first compared, the lowest one's relaxation strains the crystal by up to 8.9% and shifts atoms by up to 0.32 Å.", "Relaxed from the crystal's structure, a start with parallel spins ends as low or lower, so the magnetic order is in doubt.", "Without a U, the gap in r²SCAN of a compound with moments on an open d shell can be several times too narrow."]}, "run_times": {"this_property": ["HSE06 single point with band energies (14 atoms, 45 k-points, bands at 8 k-points, spin-polarised): 92 s on 16 vCPUs (Intel Xeon).", "r²SCAN single point with independent-particle optics (14 atoms, 500 k-points, 121 bands, k·p interpolation between the k-points, spin-polarised): 5.9 min on 16 vCPUs (Intel Xeon).", "r²SCAN single point with independent-particle optics (14 atoms, 500 k-points, 1 k-point for the optics, 19 empty bands, spin-polarised): 4.0 min on 16 vCPUs (Intel Xeon).", "Together these used 3.1 vCPU-hours."]}}